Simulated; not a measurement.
{"formula": "Cr2S2BrCl", "space_group": "Pmm2", "property": "electric field gradients and quadrupole couplings", "method": {"name": "r²SCAN+rVV10", "program": "dft", "known_error": "In our tests on 74 crystals, none a known magnet or with a U, 83 quadrupole couplings lay typically 10% from the measured ones, but small ones can be far off, and in four salts with nearly degenerate d orbitals Fe's Mössbauer splittings were mostly 1.6 to 3 times too large."}, "notes": ["The gradients are for atoms at rest. Vzz is the tensor's principal value of largest size. A coupling is the size of eQVzz/h, for the isotope's tabulated quadrupole moment Q (Stone, IAEA, INDC(NDS)-0833, 2021). A site's number counts its element's sites in the structure's order.", "The gradients are those of the magnetic state, whose order, uneven filling of the orbitals or slight distortion can give a site a gradient or an asymmetry that the structure's symmetry forbids. Where it makes a site's atoms differ, the largest is given. An NQR line leaves out the hyperfine field of that order, which would split it.", "The remaining notes are on the crystal's structure and ground state.", "Without a U, the gap in r²SCAN+rVV10 of a compound with moments on an open d shell can be several times too narrow.", "r²SCAN+rVV10 can choose the wrong magnetic order, or give one to a crystal that really has none."], "caution": "Some of these results are doubtful; see the notes after them.", "structure": {"cell": {"a": 3.48, "b": 4.754, "c": 7.639}, "sites": [["Cr", "1a", 0, 0, 0], ["Cr", "1d", 0.5, 0.5, 0.2654], ["S", "1b", 0, 0.5, 0.0524], ["S", "1c", 0.5, 0, 0.2136], ["Br", "1b", 0, 0.5, 0.4993], ["Cl", "1c", 0.5, 0, 0.7889]], "relaxed_in": "r²SCAN+rVV10", "starting_structure": "a calculated one from the Materials Project"}, "values": {"sites": {"Cr1": {"Vzz_1e21_V_per_m2": 2.04, "asymmetry": 0.61, "isotope": "53Cr", "quadrupole_coupling_size_MHz": 7.41, "highest_NQR_line_MHz": 3.93}, "Cr2": {"Vzz_1e21_V_per_m2": 2.08, "asymmetry": 0.44, "isotope": "53Cr", "quadrupole_coupling_size_MHz": 7.53, "highest_NQR_line_MHz": 3.88}, "S1": {"Vzz_1e21_V_per_m2": 2.27, "asymmetry": 0.9, "isotope": "33S", "quadrupole_coupling_size_MHz": 3.81, "highest_NQR_line_MHz": 2.15}, "S2": {"Vzz_1e21_V_per_m2": -2.34, "asymmetry": 0.71, "isotope": "33S", "quadrupole_coupling_size_MHz": 3.93, "highest_NQR_line_MHz": 2.12}, "Br": {"Vzz_1e21_V_per_m2": -22.2, "asymmetry": 0.02, "isotope": "79Br", "quadrupole_coupling_size_MHz": 166, "highest_NQR_line_MHz": 82.8}, "Cl": {"Vzz_1e21_V_per_m2": -9.99, "asymmetry": 0.38, "Vzz_axis": "along b", "isotope": "35Cl", "quadrupole_coupling_size_MHz": 19.7, "highest_NQR_line_MHz": 10.1}}}, "ground_state": {"method": "r²SCAN+rVV10", "program": "dft", "energy_above_hull_meV_per_atom": 2, "magnetic_order": "ferromagnetic", "kind_of_order_is_decided_in_this_method": false}, "notes_on_the_results": {"notes": ["By Löwdin's projections, Cl's p orbital along the axis of Vzz holds 1.92 electrons, and the two across it 1.76 each on average. These counts move charge from anions to cations, so they compare only between sites with like neighbours, and to about 0.03 electron. In our tests an imbalance of under 0.2 electron followed the gradient poorly.", "Where the asymmetry is near 1, Vzz's sign and axis say little.", "The remaining notes are on the crystal's structure and ground state.", "The magnetic order is undecided, since the lowest states are too close to rank with confidence.", "The gap depends on the order: in r²SCAN+rVV10 and on the same k-points, another state, with opposed spins and no net moment, has a gap that is 0.13 eV wider."]}, "run_times": {"this_property": ["r²SCAN+rVV10 single point with electric field gradients (6 atoms, 320 k-points, spin-polarised): 78 s on 4 vCPUs (Intel Xeon).", "r²SCAN+rVV10 single point (6 atoms, 320 k-points, spin-polarised): 64 s on 4 vCPUs (Intel Xeon).", "Together these used 9.5 vCPU-minutes."]}}